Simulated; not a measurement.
{"formula": "SrCO3", "space_group": "Pmmn", "property": "large polarons", "method": {"name": "r²SCAN, by Fröhlich's model and Feynman's solution of it, from the band masses, the Born charges and the vibrations at Γ", "program": "dft", "known_error": "In our tests on six simple semiconductors and halides, the electrons' coupling lay within 20% of the value that follows from measurements in five (listed by Devreese, arXiv:cond-mat/0004497) and was half of it in CuCl (whose measured phonon we took from memory), and holes, edges of d or f bands and compounds of Pb, Bi or Po weren't tested."}, "notes": ["Masses are in electron masses, at the polar phonons' energy from each band edge, and α is the Fröhlich coupling. The model leaves out short-range forces, which can trap a carrier whatever its α.", "Here k is in the reciprocal vectors of the cell that is given.", "The remaining notes are on the crystal's structure and ground state.", "The gap in r²SCAN is typically 20 to 30% too narrow, by our tests."], "caution": "Some of these results are doubtful; see the notes after them.", "values": {"electron_frohlich_coupling": null, "electron_polaron_binding_meV": null, "electron_polaron_mass_m_e": null, "hole_frohlich_coupling": 8.46, "hole_polaron_binding_meV": null, "hole_polaron_mass_m_e": null, "mean_longitudinal_polar_phonon_meV": 40}, "structure": {"origin_choice": 2, "cell": {"a": 5.014, "b": 5.212, "c": 4.449}, "sites": [["Sr", "2a", 0.25, 0.25, 0.1191], ["C", "2b", 0.25, 0.75, 0.4941], ["O", "2b", 0.25, 0.75, 0.2034], ["O", "4e", 0.25, 0.5356, 0.6361]], "relaxed_in": "r²SCAN", "starting_structure": "a calculated one from the Open Quantum Materials Database"}, "ground_state": {"method": "r²SCAN", "program": "dft", "energy_above_hull_meV_per_atom": 91, "magnetic_order": "none"}, "notes_on_the_results": {"notes": ["ε∞ is 2.94 and ε₀ is 20.0, and 1/ε∞ − 1/ε₀, as a mean over directions, is 0.282. The longitudinal polar modes that screen most lie between 17 and 188 meV. One mean stands for them only roughly.", "Electrons, at a point near k = (0.21, 0.3, 0): the conductivity mass is 2.0, and α uses ⟨√m⟩² = 2.2. Summed over the polar modes, α is 8.26, and with a mean phonon of 39 meV the length √(ħ/2mω) is 6.7 Å. The polaron is bound by 400 meV, and its mass is 100. By direction and band, the masses run from about 1.6 to 5.2 or more, so one mass stands for them only roughly. The polaron's binding and mass are unsure, since so strongly coupled a carrier may well trap itself and hop, which a large polaron's model doesn't describe. None of these numbers for the electrons counts as a value, since in r²SCAN another valley at a point near k = (0.46, 0, 0), or a flat stretch of the band, lies within 0.05 eV of their edge, and the model leaves that out.", "Holes, at the zone-boundary point k = (0, 0, 0.5): the conductivity mass is 1.8, and α uses ⟨√m⟩² = 2.1. Summed over the polar modes, α is 8.46, and with a mean phonon of 38 meV the length √(ħ/2mω) is 6.9 Å. The polaron is bound by 400 meV, and its mass is 190. With the band's anisotropy, the coupling is taken to add to the polaron's mass as α = 9.91 would in a round band. By direction and band, the masses run from about 1.1 to 9.4 or more, so one mass stands for them only roughly. The polaron's binding and mass count as no value, since so strongly coupled a carrier may well trap itself and hop, which a large polaron's model doesn't describe.", "The lowest vibration at Γ, at 20 cm⁻¹, is too near zero to tell whether the crystal would distort.", "The remaining notes are on the crystal's structure and ground state.", "The crystal lies 91 meV per atom above another structure of this formula, a measured one (COD 9008198) in space group Pnma."]}, "run_times": {"this_property": ["r²SCAN DFPT Γ-point phonons, permittivity and Born charges with their ground state (10 atoms, 96 k-points, further k-points of its own for the field's response): 13 s on 16 vCPUs (AMD EPYC).", "r²SCAN single point with band energies (10 atoms, 96 k-points, bands at 197 k-points): 5 s on 16 vCPUs (AMD EPYC).", "r²SCAN single point with band energies, 3 runs (10 atoms, 96 k-points): from 5 s (bands at 7 k-points) to 8 s (bands at 56 k-points) on 4 vCPUs (AMD EPYC), summing to 20 s.", "Together these used 6.1 vCPU-minutes."]}}